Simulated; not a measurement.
{"formula": "CuMg2GaS4", "space_group": "I-42m", "property": "point defect", "of": {"defect": "Zn on Cu's site"}, "method": {"name": "HSE06 supercell at one k-point, with the atoms held where r²SCAN left them after a search in PBEsol, and corrected for its size", "program": "VASP 6.6.1, with our DFT code for the band gap and the permittivities, and pydefect 0.10.1 for the correction", "known_error": "Twenty donors' levels were 0.13 eV from measured ones on average, but the eight deeper than 0.1 eV were 0.3 off and the worst 1.2."}, "notes": ["Charges from +1 to −1 were calculated, in a supercell of 48 atoms whose images lie 10.3 Å apart. There, at one mean-value k-point, away from Γ, VASP relaxed eleven defect structures with PBEsol, and then, with r²SCAN, the best at each charge that the defect held. A relaxation stops, often at its first step in the second functional, once it is predicted to gain under 4 meV more in the first or 8 meV in the second, and that gain is counted. One that runs out of steps may have up to 50 meV left. The size correction (after Kumagai and Oba) uses a static permittivity of 7.5 to 7.7 by axis.", "Only the nearest neighbours are listed, so longer bonds may be left out.", "The remaining notes are on the crystal's structure and ground state.", "r²SCAN puts Cu's and Ag's filled d levels too high, so such a compound's gap is typically 0.6 to 1.1 eV too narrow, and can close."], "caution": "Some of these results are doubtful; see the notes after them.", "structure": {"cell": {"a": 5.494, "c": 10.919}, "sites": [["Cu", "2a", 0, 0, 0], ["Mg", "4d", 0, 0.5, 0.25], ["Ga", "2b", 0, 0, 0.5], ["S", "8i", 0.2464, 0.2464, 0.384]], "relaxed_in": "r²SCAN", "starting_structure": "a calculated one, made by putting other elements into a structure from the Materials Project or the Crystallography Open Database and relaxing it with the learned potential PET-OMat"}, "values": {"host_band_gap_eV": 2.96, "stable_charges": [1, 0], "further_charges_may_be_stable": true, "transition_levels": [{"charges": "+1/0", "above_valence_band_eV": null, "below_conduction_band_eV": null}]}, "ground_state": {"method": "r²SCAN", "program": "our DFT code", "energy_above_hull_meV_per_atom": 38, "magnetic_order": "none"}, "notes_on_the_results": {"notes": ["VASP then ran HSE06 on four of the defect's structures and on the perfect cell, with the atoms held. Those are the states that were stable in r²SCAN or might become so, and the hybrid hasn't tested any other charge. The valence-band top is the perfect cell's highest level, moved by r²SCAN's step from its k-point to the true top, and the gap of 3.0 eV is HSE06's by our DFT code.", "As the Fermi level rises through the gap, the defect's charge goes from +1 to 0. (+1/0) isn't settled: at a charge of 0, the study in r²SCAN, with self-interaction taken out, traps its electron, and the hybrid binds it less than that study does, and by under 0.6 eV if at all, on a structure from that study. Whatever that state's energy, the charges +1 and −1 cross 2.95 eV above the valence-band top and 0.00 eV below the conduction-band bottom, so the donor level is at least that deep. It isn't known whether the defect can turn negative.", "Counting from the valence-band top, the study from r²SCAN's energies, in the same gap, has (+1/0) at 2.61 eV. That study's energy at a charge of 0 isn't plain r²SCAN's, whose self-interaction tends to spread a carrier. The trapped electron's energy is taken from its orbital, as calculated in the same structure without that carrier. Not all of that study's levels are settled.", "At a charge of +1, it has 4 S at 2.38 Å, where Cu had 4 S at 2.34 Å.", "With self-interaction taken out, the study in r²SCAN traps an electron 0.34 eV from the conduction-band bottom, at a charge of 0. Methods can differ by half an eV or more on such a carrier, even on one structure.", "These further numbers aren't settled. A state at a charge of 0 isn't counted, since a carrier is bound less than in r²SCAN with its self-interaction taken out. If it is counted, then by HSE06's own states, at +1, 0 and −1, (+1/0) lies 0.15 eV inside the conduction band.", "No starting structure put a second electron into the first one's distortion, so a state with two may lie lower than any here, which would deepen its level or add one.", "HSE06 often makes so wide a gap too narrow, by a few tenths of an eV or, in the widest, by over 2 eV, so levels may lie further from one edge or both than is given, and one just inside the true gap may be missed."]}, "run_times": {"this_property": ["Our DFT code, r²SCAN single point (8 atoms, 75 k-points): 9 s on 4 vCPUs (Intel Xeon Platinum 8124M).", "Our DFT code, HSE06 single point with band energies (8 atoms, 75 k-points, bands at 2 k-points): 36 s on 16 vCPUs (AMD EPYC).", "Our DFT code, r²SCAN single point with band energies (8 atoms, 147 k-points, bands at 4 k-points): 6 s on 4 vCPUs (Intel Xeon 6975P-C).", "Our DFT code, r²SCAN DFPT Γ-point phonons, permittivity and Born charges with their ground state (8 atoms, 5×5×5 k-mesh, further k-points of its own for the field's response): 28 s on 16 vCPUs (AMD EPYC).", "pydefect, finite-size charge corrections, 16 runs: 2 to 3 s each on 4 vCPUs, summing to 39 s.", "Its runs, timed or not, include those on the perfect crystal, and the semilocal search for the defect's structures."]}}